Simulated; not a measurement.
{"formula": "Sc2MgIn9", "space_group": "P4/mmm", "property": "optical response and colour of a metal", "method": {"name": "r²SCAN", "program": "dft", "known_error": "In our tests on 21 metals, its reflectance near 633 nm missed the measured one by 4 percentage points in the median, but by 19 to 28 in copper, TiN and AuAl₂, and in an earlier test by 38 in VN."}, "notes": ["The spectrum is that of independent particles, without local fields or spin–orbit coupling. The free electrons' damping isn't calculated, but taken as 0.1 eV. The transitions between bands are smeared by 0.1 eV, and their lifetimes, which would smooth peaks and dips, are left out.", "A reflectance is a flat surface's at normal incidence, and the colour is that of its mirror reflection in daylight. They and ε are means over polarisations. The film is free-standing and has that mean ε, and the sunlight is AM1.5G. The sphere is far smaller than the wavelength, and a value for a range is a mean over photon energy. The dip is the lowest clear local minimum from 390 to 750 nm, and its place is only rough.", "The lowest plasmon is taken as the first energy at which ε₁ rises through zero with an ε₂ under 2, or under 5 if that zero is sharp. The strongest peak of energy loss can lie far higher. Over 8 eV ε₁ often grazes zero, so the plasmon can be many eV wide, and another zero could have counted. Its energy hasn't been tested against measurement."], "values": {"unscreened_plasma_energy_of_free_electrons_eV": 5.8, "least_unscreened_plasma_energy_over_polarisations_eV": 5.71, "polarisation_of_plasmon_and_onset": "none, as they are those of the mean ε", "lowest_plasmon_eV": 11.94, "interband_onset_eV": null, "reflectance_percent": {"450 nm": 68, "550 nm": 75, "633 nm": 77, "650 nm": 77}, "permittivity_at_633_nm": {"ε1": -24, "ε2": 26}, "dip_in_reflectance": {"wavelength_nm": 420, "reflectance_percent": 67}, "interband_ε2": {"0.5 eV": 111, "0.75 eV": 72, "1 eV": 57, "1.25 eV": 52, "1.5 eV": 45, "2 eV": 24, "3 eV": 15, "5 eV": 3.5}, "plasmonic_quality_−ε1/ε2_at_633_nm": 0.94, "colour_CIELAB": {"L*": 89, "a*": 0, "b*": 5, "C*": 5}, "sunlight_absorbed_by_an_opaque_piece_percent": 24, "daylight_through_a_10_nm_film_percent": 17, "width_of_hyperbolic_range_eV": 0.0, "absorption_of_a_small_sphere_in_water_um2_per_um3": {"400 to 700 nm": 11, "700 to 1350 nm": 2.4}, "mean_interband_ε2_from_800_to_2500_nm": 63}, "structure": {"cell": {"a": 4.512, "c": 13.622}, "sites": [["Sc", "2g", 0, 0, 0.3379], ["Mg", "1a", 0, 0, 0], ["In", "1c", 0.5, 0.5, 0], ["In", "2e", 0, 0.5, 0.5], ["In", "2h", 0.5, 0.5, 0.3347], ["In", "4i", 0, 0.5, 0.1675]], "relaxed_in": "r²SCAN", "starting_structure": "a calculated one from the Alexandria database"}, "ground_state": {"method": "r²SCAN", "program": "dft", "energy_above_hull_meV_per_atom": 30, "magnetic_order": "none"}, "notes_on_the_results": {"notes": ["The free electrons' plasma energy is 5.80 eV (5.8 across c and 5.7 along c). With the transitions between bands, the lowest plasmon lies at 11.94 eV, where the mean ε₁ rises through zero and ε₂, with the free electrons' part, is 0.11.", "The mean ε₂ of the transitions between bands is already over 1 at 0.3 eV, the lowest energy that is looked at, so no onset is given. A clear window, in which it stays under 1 just above the plasmon, is looked for only where the plasmon lies under 5 eV.", "The absorption of a small sphere of it in water has no strong, clear peak between 0.5 and 5 eV, but rises to 74 μm² per μm³ by 5 eV. The sphere's plasmon needs ε₁ near −3.5 and a small ε₂."]}, "run_times": {"this_property": ["r²SCAN single point with independent-particle optics (12 atoms, 256 k-points, 128-point k-mesh for the optics, 166 bands, k·p interpolation between the k-points): 2.5 min on 4 vCPUs (AMD EPYC)."]}}